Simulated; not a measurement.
{"formula": "Na4LiReO6", "space_group": "C2/m", "property": "electric field gradients and quadrupole couplings", "method": {"name": "r²SCAN", "program": "dft", "known_error": "In our tests on 74 crystals, 83 quadrupole couplings of various elements lay typically 10% from the measured ones, and within 25% four times in five, though small ones can be far off."}, "notes": ["The gradients are for atoms at rest. Vzz is the tensor's principal value of largest size. A coupling is the size of eQVzz/h, for the isotope's tabulated quadrupole moment Q (Stone, IAEA, INDC(NDS)-0833, 2021). A site's number counts its element's sites in the structure's order. The gradients are calculated with harder PAW data than usual, which can change the gradients at elements other than Re by about a tenth.", "Spin–orbit coupling is left out, which can move the gradients at and beside Re. In our tests it moved some heavy elements' by next to nothing, and Bi's in Bi₂Se₃ by over half.", "The remaining notes are on the crystal's structure and ground state.", "The gap in r²SCAN is typically 20 to 30% too narrow, by our tests."], "caution": "Some of these results are doubtful; see the notes after them.", "structure": {"cell": {"a": 5.62, "b": 9.626, "c": 5.554, "beta": 115.5}, "sites": [["Na", "4g", 0, 0.3227, 0], ["Na", "4h", 0, 0.1668, 0.5], ["Li", "2a", 0, 0, 0], ["Re", "2d", 0, 0.5, 0.5], ["O", "4i", 0.3058, 0, 0.6999], ["O", "8j", 0.2284, 0.3626, 0.7301]], "relaxed_in": "r²SCAN", "starting_structure": "a calculated one from the Open Quantum Materials Database"}, "values": {"sites": {"Na1": {"Vzz_1e21_V_per_m2": 0.75, "asymmetry": 0.76, "isotope": "23Na", "quadrupole_coupling_size_MHz": 1.88, "highest_NQR_line_MHz": 1.03}, "Na2": {"Vzz_1e21_V_per_m2": 0.97, "asymmetry": 0.77, "isotope": "23Na", "quadrupole_coupling_size_MHz": 2.43, "highest_NQR_line_MHz": 1.33}, "Li": {"Vzz_1e21_V_per_m2": 0.28, "asymmetry": 0.12, "isotope": "7Li", "quadrupole_coupling_size_MHz": 0.273, "highest_NQR_line_MHz": 0.137}, "Re": {"Vzz_1e21_V_per_m2": -15.3, "asymmetry": 0.56, "Vzz_axis": "towards a neighbouring O", "isotope": "187Re", "quadrupole_coupling_size_MHz": 717, "highest_NQR_line_MHz": 204}, "O1": {"Vzz_1e21_V_per_m2": 1.33, "asymmetry": 0.77, "isotope": "17O", "quadrupole_coupling_size_MHz": 0.823, "highest_NQR_line_MHz": 0.226}, "O2": {"Vzz_1e21_V_per_m2": 2.48, "asymmetry": 0.81, "isotope": "17O", "quadrupole_coupling_size_MHz": 1.54, "highest_NQR_line_MHz": 0.419}}}, "ground_state": {"method": "r²SCAN", "program": "dft", "energy_above_hull_meV_per_atom": 14, "magnetic_order": "none"}, "notes_on_the_results": {"notes": ["By Löwdin's projections, Re's d orbitals hold 4.52 electrons, and dxy + dx²−y² − (dxz + dyz)/2 − dz² is −0.03, with z along the axis of Vzz. These counts move charge from anions to cations, so they compare only between sites with like neighbours, and to about 0.03 electron. A positive imbalance makes Vzz more positive, but uneven p orbitals, which aren't counted, often outweigh it.", "Where the asymmetry is near 1, Vzz's sign and axis say little."]}, "run_times": {"this_property": ["r²SCAN single point with electric field gradients (12 atoms, 7×7×7 k-mesh, 800 eV cutoff): 56 s on 4 vCPUs (Intel Xeon).", "r²SCAN single point (12 atoms, 7×7×7 k-mesh): 13 s on 4 vCPUs (AMD EPYC).", "Together these used 4.6 vCPU-minutes."]}}